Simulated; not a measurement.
{"formula": "SrLaAuSe3", "space_group": "P2_1/m", "property": "refractive index and optical absorption", "method": {"name": "r²SCAN+rVV10 by independent particles, moved to HSE06's gap, without excitons, local fields, phonons or spin–orbit coupling", "program": "dft", "known_error": "In our tests on 54 crystals with direct gaps over 1.2 eV, it missed the refractive index measured below the gap by 3% on average, while Abbe numbers were about a quarter too high, and absorption near the edge was often only half the measured."}, "caution": "Some of these results are doubtful; see the notes after them.", "structure": {"cell": {"a": 8.062, "b": 4.226, "c": 10.018, "beta": 103.92}, "sites": [["Sr", "2e", 0.2562, 0.25, 0.2966], ["La", "2e", 0.7035, 0.25, 0.1599], ["Au", "2e", 0.1081, 0.25, 0.586], ["Se", "2e", 0.0323, 0.25, 0.8274], ["Se", "2e", 0.5672, 0.25, 0.8534], ["Se", "2e", 0.7088, 0.25, 0.4618]], "relaxed_in": "r²SCAN+rVV10", "starting_structure": "a calculated one from the Open Quantum Materials Database"}, "values": {"refractive_index_at_long_wavelengths": 2.71, "electronic_permittivity": 7.37, "refractive_index_at_589_nm": 2.91, "refractive_index_at_589_nm_by_polarisation": {"perpendicular to the ab plane": 2.81, "along b": 2.85, "along a": 3.09}, "birefringence_at_long_wavelengths": 0.204, "birefringence_at_589_nm": 0.277, "abbe_number": null, "onset_of_direct_absorption_at_1_per_μm_eV": 0.99, "onset_above_band_gap_eV": 0.03, "onset_of_direct_absorption_at_10_per_μm_eV": 2.95, "direct_absorption_at_589_nm_per_μm": 6.1, "efficiency_of_an_ideal_solar_cell_0.5_μm_thick_by_direct_absorption_percent": 26.3}, "ground_state": {"method": "r²SCAN+rVV10", "program": "dft", "energy_above_hull_meV_per_atom": 99, "magnetic_order": "none"}, "notes_on_the_results": {"notes": ["Every transition is moved up by 0.52 eV, which makes the least direct gap 0.96 eV, as in HSE06. That is also its band gap.", "The transition across r²SCAN+rVV10's least direct gap, at Γ, is weak: its Kane energy 2|p|²/m is 0.71 eV, as a mean over polarisations. The first transition at that point whose mean Kane energy is 1 eV or more lies 1.24 eV higher.", "Some polarisation reaches 1 per μm at 0.96 eV, and at 1.83 eV all of them do, a spread of 0.88 eV. The first polarisation lies along b and the last at 8° from c, 90° apart. In between, the strongest absorption falls back to 1.6 per μm, at 1.81 eV.", "Up to 8 eV, the mean ε₂, smoothed by 0.1 eV, has peaks of 0.87 at 1.2 eV, 8.6 at 4.2 eV and 8.5 at 6.8 eV.", "Light of 589 nm lies above the direct gap, so the index there is the real part of a complex one, which we haven't tested and which can change fast with the wavelength. The mean index doesn't rise from 656 nm to 486, where it is 2.99 and 2.94, so it has no Abbe number.", "Sunlight (AM1.5G) offers 50.6 mA/cm² above the band gap of 0.96 eV, of which a film 500 nm thick on a mirror, with no reflection at its front, absorbs 42.9. With only the radiative loss of a perfect absorber with that gap, a film's efficiency would be 26.3%. That is as uncertain as the absorption near the edge.", "The shift exceeds the gap that it corrects, so the strength of the absorption near the edge is uncertain. If p, d or f levels of Au form a band edge, spin–orbit coupling mixes them, which can brighten a weak or forbidden transition, though not one that parity forbids, and can shrink the spread between polarisations. r²SCAN+rVV10 misplaces the f levels of La, so the transitions from or to them are unreliable.", "The onsets share the error of HSE06's gap. In our tests on 27 semiconductors to which it gave under 1 eV, HSE06 missed the measured gap by 0.2 eV on average.", "The remaining notes are on the crystal's structure and ground state.", "Started from a learned potential's guess instead, DFT relaxes the crystal into another form, with space group P2_1/m and 27.81 Å³ per atom, which is 4 meV per atom lower.", "In r²SCAN+rVV10, a gap as narrow as this crystal's is often half the real one, or less."]}, "run_times": {"this_property": ["HSE06 single point with band energies (12 atoms, 48 k-points, bands at 2 k-points): 41 s on 16 vCPUs (AMD EPYC).", "r²SCAN+rVV10 single point with independent-particle optics (12 atoms, 100 k-points, 50-point k-mesh for the optics, 182 bands, k·p interpolation between the k-points): 39 s on 16 vCPUs (Intel Xeon).", "r²SCAN+rVV10 single point with independent-particle optics (12 atoms, 100 k-points, 1 k-point for the optics, 50 empty bands): 19 s on 16 vCPUs (AMD EPYC).", "Together these used 26 vCPU-minutes."]}}